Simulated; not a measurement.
{"formula": "TaV2", "space_group": "Fd-3m", "property": "relaxed structure and ground state", "method": {"name": "AM05", "program": "VASP 6.6.1", "in_general": "The crystal is relaxed with density functional theory in VASP, a plane-wave PAW code, using AM05, a GGA functional, with spin. DFT starts from a learned potential's guess (PET-MAD or PET-OMat) where that lies near the starting structure, and from the starting structure too where the guess goes far. A few collinear magnetic orders are tried wherever a moment survives, and the relaxation keeps the starting symmetry unless such an order lowers it. All this is at 0 K, for perfectly ordered crystals, without zero-point energy, spin–orbit coupling, a Hubbard U or long-range dispersion forces. VASP gives the energies, forces and stresses, and our own optimiser moves the atoms and the cell, with the stress corrected for the finite cutoff."}, "structure": {"origin_choice": 2, "cell": {"a": 7.044}, "sites": [["Ta", "8a", 0.125, 0.125, 0.125], ["V", "16d", 0.5, 0.5, 0.5]], "relaxed_in": "AM05", "starting_structure": "a measured one from the Crystallography Open Database", "before_relaxation": {"space_group": "Fd-3m", "origin_choice": 2, "cell": {"a": 7.16}, "sites": [["Ta", "8a", 0.125, 0.125, 0.125], ["V", "16d", 0.5, 0.5, 0.5]]}}, "values": {"volume_Å3_per_atom": 14.56, "density_g_per_cm3": 10.75, "formation_energy_eV_per_atom": -0.109, "band_gap_eV": 0.0, "magnetic_order": "none"}, "measured": ["Measured at an unlisted temperature: a = 7.160 Å (Vestnik Moskovskogo Universiteta, Khimiya 11, 696, 1970; COD 1527465). The relaxed volume is 4.8% smaller."], "notes_on_the_results": {"notes": ["Relaxed TaV₂: space group Fd-3m, 6 atoms in the primitive cell, 14.56 Å³ per atom, 10.75 g/cm³", "Neighbours: Ta has 12 V at 2.92 Å and 4 Ta at 3.05 Å. V has 6 V at 2.49 Å and 6 Ta at 2.92 Å [icosahedron].", "Formation energy: −0.109 eV per atom, from bcc Ta (space group Im-3m) and bcc V (space group Im-3m).", "Magnetism: no moments. No lower state came from starting with parallel or opposed spins. The first, coarse run had moments, which died in the relaxation.", "Band gap (AM05): none, so it is a metal. The density of states at the Fermi level, averaged over about 0.1 eV, is 1.72 per eV per atom."]}, "run_times": {"this_calculation": ["VASP, AM05 single point, 10 runs: from 19 s (6 atoms, 432 k-points, light settings) to 3.9 min (12 atoms, 256 k-points, spin-polarised, light settings) on 16 vCPUs, summing to 11 min.", "The learned potential PET-OMat, finite-difference Hessian to precondition DFT's relaxation, 2 runs (6 atoms): 7 s each on 4 vCPUs (Intel Xeon).", "VASP, AM05 relaxation, 2 runs (6 atoms, 6×6×6 k-mesh, spin-polarised, 3 steps): 98 s to 1.8 min each on 16 vCPUs.", "VASP, AM05 single point with band energies (6 atoms, 8×8×8 k-mesh, bands at 68 k-points): 36 s on 16 vCPUs (AMD EPYC).", "Together these used 4.1 vCPU-hours."]}}